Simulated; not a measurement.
{"formula": "AgPdSbSe3", "space_group": "P2_12_12_1", "property": "band gap under pressure", "method": {"name": "r²SCAN+rVV10, from cells of slightly less and more volume with the shape and atoms relaxed, at 0 K", "program": "dft", "known_error": "In our tests of r²SCAN on nine mostly stiff crystals without moments, the gap's dE/d ln V was on average 1.0 eV from the measured one and its dE/dP 7 meV per GPa, though a soft crystal's error per GPa can be many times that."}, "notes": ["The slopes leave out spin–orbit coupling, which can change them.", "The remaining notes are on the crystal's structure and ground state.", "r²SCAN+rVV10 puts Cu's and Ag's filled d levels too high, so such a compound's gap is typically 0.6 to 1.1 eV too narrow, and can close."], "caution": "The crystal's structure or ground state is in some doubt; see the notes after the results.", "values": {"gap_slope_with_pressure_meV_per_GPa": -40.6, "gap_slope_with_log_volume_eV": 1.46, "least_direct_gap_slope_with_log_volume_eV": 1.73, "hydrostatic_bulk_modulus_GPa": 35.9}, "structure": {"cell": {"a": 4.88, "b": 8.28, "c": 14.028}, "sites": [["Ag", "4a", 0.0488, 0.1841, 0.4493], ["Pd", "4a", 0.0247, 0.5944, 0.7402], ["Sb", "4a", 0.0597, 0.1801, 0.1324], ["Se", "4a", 0.1987, 0.1015, 0.9197], ["Se", "4a", 0.2422, 0.3336, 0.7076], ["Se", "4a", 0.3023, 0.444, 0.4012]], "relaxed_in": "r²SCAN+rVV10", "starting_structure": "a calculated one from the Open Quantum Materials Database"}, "ground_state": {"method": "r²SCAN+rVV10", "program": "dft", "energy_above_hull_meV_per_atom": 22, "band_gap_eV": 0.6, "band_gap_with_spin_orbit_eV": 0.58, "magnetic_order": "none"}, "notes_on_the_results": {"notes": ["With 2% less and more volume (steps of 0.02 in ln V), and the shape and atoms relaxed, the pressure changes by +0.81 and −0.63 GPa, which is a bulk modulus of 35.9 GPa. Each 1% of volume changes a by 0.71%, b by 0.15% and c by 0.14%.", "The r²SCAN+rVV10 gap changes by −30 meV when squeezed and by +28 meV when stretched, so dE/d ln V is 1.46 eV and dE/dP is −40.6 meV per GPa.", "The least direct gap changes by −36 meV when squeezed and by +33 meV when stretched, so its dE/d ln V is 1.73 eV and its dE/dP is −48.2 meV per GPa.", "The remaining notes are on the crystal's structure and ground state.", "The crystal's relaxation moved far from the starting structure."]}, "run_times": {"this_property": ["r²SCAN+rVV10 relaxation in a fixed cell, 8 runs (24 atoms, 72 k-points): from 36 s (4 steps) to 4.2 min (8 steps) on 16 vCPUs, summing to 15 min.", "r²SCAN+rVV10 single point with band energies, 3 runs (24 atoms, 48 k-points): from 17 s (bands at 30 k-points) to 81 s (bands at 46 k-points) on 16 vCPUs, summing to 2.7 min.", "Together these used 4.7 vCPU-hours."]}}